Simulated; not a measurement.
{"material": "amorphous SiO₂/largely crystalline HfO₂ with an oxide layer of 75% Pm and 25% Eu", "family": "dipole layers between amorphous silica and largely crystalline hafnia", "design": {"dopant": "Eu", "codopant": "Pm", "share": 75}, "added_cations_1e14_per_cm2": {"Eu": 1.81, "Pm": 5.44}, "method": "Learned potentials made this structure. NEP89 quenched the two films, and PET-MAD relaxed them, and then, with every mass set to 25 u, melted the middle of the stack at 5000 K, held it at 3200 K for 4.5 ps, cooled it to 1400 K in 9 ps and then to 100 K, and relaxed it. r²SCAN in VASP at 420 eV (PAW, Γ point, dipole correction) then relaxed it for up to 12 steps, towards 0.12 eV/Å. Atoms tagged 0 stayed where the potentials put them, and those tagged 2 moved as one body. A threshold shift is the vacuum step of a blank, which is the same stack with a layer of HfO₂, less this stack's. The learned potential is poor for open 4f shells, so it melted Y in place of Eu, and only the DFT relaxation tells the two apart. There Eu is trivalent, with its 4f electrons held in the core, so their levels are left out of the gap. The learned potential is poor for open 4f shells, so it melted La in place of Pm, and only the DFT relaxation tells the two apart. There Pm is trivalent, with its 4f electrons held in the core, so their levels are left out of the gap. Our DFT code has no PAW file of Eu, Gd or Yb with 4f in the core, so VASP calculated these cells. The undoped ones are our DFT code's.", "check_against_measurements": "This method missed its check: for six elements, differences between mean shifts were 0.32 V off, where 0.25 was allowed and predicting no change gives 0.44. That supports a large change's direction, and not its size. The other quantities are unchecked. No measured shift was compared for Eu. No measured shift was compared for Pm.", "limits": "There is no silicon channel, gate metal or fixed charge, and the layer was put at the interface by hand. The potentials have no explicit long-range electrostatics. PET-MAD's energies favour large dipoles more than r²SCAN's do, so it probably exaggerates differences between layers. The slab's free faces can set its gap. The melt's height is fixed by an assumed volume for each oxide, which the added thickness mostly repeats.", "note": "This is one small glass. Its step scatters from glass to glass by 0.6 to 1.2 V, depending on the layer, so only the mean of many is a prediction. A state's shares are of its weight inside VASP's PAW spheres, and another division would give other shares.", "caution": "Some of these results are doubtful; see the notes after them.", "zero_of_the_shifts": "The blank only adds HfO₂ to HfO₂, which should shift nothing, yet its vacuum step lies 0.26 ± 0.05 V from that of the stack with no layer, for an unknown cause. So the zero of these shifts is unsure by about that much, and those from the blank were mostly more negative than the measured ones.", "threshold_shift_of_all_cells_V": {"mean": -0.5, "standard_error": 0.063, "cells": 128, "mean_from_the_stack_with_no_layer": -0.236}, "r2SCAN": {"vacuum_step_hafnia_less_silica_eV": -0.413, "slab_gap_eV": 4.234, "highest_filled_state_shares": {"O": 0.95, "Si": 0.0, "Hf": 0.01, "Pm": 0.03, "Eu": 0.0}, "lowest_empty_state_shares": {"O": 0.58, "Si": 0.34, "Hf": 0.02, "Pm": 0.04, "Eu": 0.02}, "threshold_shift_V": -1.448, "largest_force_left_eV_per_angstrom": 0.212, "dopants": {"Eu": {"effective_coordination_number": 5.32, "oxygen_bond_angstrom": 2.299, "share_of_its_oxygens_on_Si": 0.3, "share_of_its_oxygens_on_Hf": 0.8}, "Pm": {"effective_coordination_number": 5.43, "oxygen_bond_angstrom": 2.368, "share_of_its_oxygens_on_Si": 0.63, "share_of_its_oxygens_on_Hf": 0.44}}, "Si_O_Si_bridges": 41, "oxygens_on_one_Si": 14, "O_O_bonds": 0}, "structure_from_the_learned_potentials": {"cell_angstrom": [10.5, 10.5, 29.0], "elements": "O O O O Si O Si O O O O O Si O O Si Si Si O Si Si O O O Si O Si O O Si O O O Si O O O O O Si Si O O Si O O O O O Si Si O O O O O O Si Si O Si O O O Si Si O O Si O O Si O Hf Hf O O O O O O O O O O O O Hf O O Hf Hf O O O Hf Hf O O Hf O Hf Hf O Hf Hf Hf Hf O O Hf O Hf O O O O O O O O O O Hf O O O O Hf Hf Hf Hf O O O O Hf O Hf O O Hf O O O O O O O Pm O O O O O Pm O Pm Pm Pm Pm O Eu Eu", "tags": "01001111001000010100011011110001001000001110110010001011111100011010110121211222221112211222122211121112112111222212111121112122211212222221211111111111111111111111", "positions_angstrom": [[7.958, 3.794, 7.469], [6.077, 1.39, 11.628], [5.118, 6.359, 5.169], [9.864, 5.05, 5.918], [2.87, 9.733, 9.368], [0.6, 2.752, 9.389], [2.347, 4.634, 11.043], [6.458, 1.976, 14.23], [9.252, 0.925, 7.62], [0.346, 1.408, 5.487], [5.574, 4.271, 12.924], [6.62, 9.999, 7.483], [1.799, 3.466, 8.431], [5.679, 4.941, 7.258], [5.818, 0.955, 5.31], [1.941, 7.544, 11.108], [1.825, 1.175, 6.165], [6.995, 7.292, 10.758], [1.164, 7.209, 6.376], [4.845, 2.131, 5.86], [5.746, 4.946, 5.625], [6.348, 3.208, 9.496], [7.748, 3.366, 11.515], [1.703, 10.051, 6.17], [0.759, 1.412, 10.266], [0.815, 1.678, 11.843], [7.459, 8.517, 13.713], [6.453, 5.783, 10.966], [5.318, 7.782, 7.498], [0.31, 5.913, 6.95], [3.46, 8.271, 5.824], [2.964, 3.733, 12.247], [8.858, 8.914, 8.649], [5.643, 9.071, 8.432], [2.863, 8.843, 10.718], [2.117, 8.838, 8.249], [7.311, 4.863, 5.16], [4.976, 3.59, 5.108], [1.847, 2.175, 7.453], [2.095, 8.552, 6.65], [9.649, 7.591, 9.212], [7.262, 10.115, 13.47], [7.84, 0.978, 9.807], [9.296, 1.217, 5.991], [0.516, 7.624, 10.12], [2.855, 3.901, 9.576], [4.357, 10.012, 8.75], [9.771, 6.56, 7.975], [4.667, 0.163, 13.336], [6.4, 3.652, 7.942], [5.002, 7.804, 5.898], [8.697, 2.614, 5.415], [8.535, 6.986, 10.236], [8.28, 0.032, 5.441], [10.262, 0.189, 9.898], [6.253, 8.374, 9.782], [2.835, 6.215, 10.811], [8.951, 0.088, 8.96], [7.05, 2.206, 10.584], [3.59, 9.945, 15.875], [6.719, 10.214, 5.845], [3.318, 1.574, 5.587], [5.481, 2.404, 7.371], [0.758, 4.782, 11.263], [6.138, 0.754, 13.204], [8.514, 4.124, 5.972], [2.267, 0.681, 9.858], [6.064, 8.851, 5.221], [6.894, 4.674, 12.15], [6.565, 7.788, 14.848], [1.253, 4.799, 7.682], [2.535, 0.506, 15.326], [6.344, 2.471, 22.068], [8.829, 9.358, 19.801], [7.809, 2.469, 23.46], [0.278, 5.278, 14.268], [7.63, 0.553, 19.688], [1.091, 5.972, 22.071], [1.092, 9.476, 22.068], [1.094, 2.474, 22.077], [9.067, 9.484, 21.87], [3.855, 7.725, 23.827], [4.701, 0.774, 20.136], [3.555, 6.163, 15.14], [10.19, 0.768, 20.218], [6.661, 4.217, 23.89], [3.818, 9.486, 21.871], [3.804, 2.686, 19.761], [5.078, 5.756, 17.933], [3.854, 4.223, 23.837], [5.231, 7.72, 22.361], [7.814, 5.968, 23.459], [10.29, 7.798, 20.247], [1.416, 7.724, 23.88], [9.07, 2.472, 21.878], [5.225, 0.722, 22.36], [1.634, 6.047, 15.451], [5.122, 4.245, 20.179], [1.367, 7.582, 12.588], [10.475, 0.724, 22.362], [2.049, 9.858, 19.16], [0.985, 4.076, 18.498], [3.896, 9.315, 19.704], [6.667, 7.719, 23.886], [4.08, 6.033, 19.613], [6.155, 0.812, 18.314], [7.814, 9.473, 23.457], [0.784, 0.735, 18.431], [7.58, 2.462, 17.97], [7.741, 4.221, 19.873], [2.564, 5.972, 23.457], [6.341, 9.471, 22.071], [2.562, 2.473, 23.465], [9.101, 4.223, 23.834], [10.254, 4.099, 20.22], [1.41, 0.721, 23.889], [1.637, 4.451, 16.613], [2.638, 4.575, 19.541], [0.024, 5.901, 18.357], [0.926, 7.764, 16.154], [9.101, 0.721, 23.835], [7.824, 7.72, 19.582], [1.316, 0.626, 16.464], [6.451, 4.27, 18.203], [6.658, 0.722, 23.886], [4.981, 7.712, 20.333], [3.852, 0.724, 23.833], [1.413, 4.225, 23.892], [10.479, 7.724, 22.358], [8.828, 2.475, 19.717], [8.885, 5.989, 19.628], [10.478, 4.221, 22.366], [4.993, 2.537, 18.148], [9.068, 5.974, 21.874], [9.106, 7.725, 23.827], [3.821, 5.969, 21.874], [2.563, 9.476, 23.455], [3.819, 2.476, 21.879], [5.226, 4.218, 22.365], [2.115, 2.203, 18.872], [6.342, 5.967, 22.075], [7.744, 2.047, 15.801], [10.167, 2.49, 18.169], [9.108, 3.542, 15.437], [9.017, 8.194, 14.117], [7.964, 5.344, 13.163], [7.203, 7.951, 12.2], [1.592, 0.016, 14.059], [9.953, 9.6, 18.064], [0.32, 2.705, 14.273], [7.906, 5.644, 17.803], [9.338, 1.014, 15.036], [5.16, 9.528, 18.211], [3.089, 7.533, 18.637], [6.51, 3.992, 16.105], [4.538, 3.937, 14.797], [2.922, 2.035, 14.806], [3.154, 1.381, 12.255], [9.958, 6.283, 12.299], [8.286, 5.642, 15.514], [4.746, 8.082, 16.304], [6.876, 0.38, 16.573], [10.403, 9.614, 15.167], [0.975, 7.919, 18.388]]}, "structure_after_r2SCAN": {"cell_angstrom": [10.5, 10.5, 29.0], "elements": "O O O O Si O Si O O O O O Si O O Si Si Si O Si Si O O O Si O Si O O Si O O O Si O O O O O Si Si O O Si O O O O O Si Si O O O O O O Si Si O Si O O O Si Si O O Si O O Si O Hf Hf O O O O O O O O O O O O Hf O O Hf Hf O O O Hf Hf O O Hf O Hf Hf O Hf Hf Hf Hf O O Hf O Hf O O O O O O O O O O Hf O O O O Hf Hf Hf Hf O O O O Hf O Hf O O Hf O O O O O O O Pm O O O O O Pm O Pm Pm Pm Pm O Eu Eu", "tags": "01001111001000010100011011110001001000001110110010001011111100011010110121211222221112211222122211121112112111222212111121112122211212222221211111111111111111111111", "positions_angstrom": [[7.958, 3.794, 7.469], [5.982, 1.36, 11.466], [5.118, 6.359, 5.169], [9.864, 5.05, 5.918], [2.874, 9.741, 9.373], [0.586, 2.742, 9.341], [2.343, 4.705, 10.918], [6.557, 1.976, 13.982], [9.252, 0.925, 7.62], [0.346, 1.408, 5.487], [5.535, 4.17, 12.701], [6.62, 9.999, 7.483], [1.799, 3.466, 8.431], [5.679, 4.941, 7.258], [5.818, 0.955, 5.31], [1.988, 7.496, 11.034], [1.825, 1.175, 6.165], [6.914, 7.214, 10.687], [1.164, 7.209, 6.376], [4.845, 2.131, 5.86], [5.746, 4.946, 5.625], [6.316, 3.18, 9.47], [7.778, 3.288, 11.421], [1.703, 10.051, 6.17], [0.812, 1.446, 10.275], [1.003, 1.836, 11.802], [7.564, 8.494, 13.448], [6.452, 5.671, 10.742], [5.318, 7.782, 7.498], [0.31, 5.913, 6.95], [3.46, 8.271, 5.824], [2.804, 3.973, 12.292], [8.858, 8.914, 8.649], [5.643, 9.071, 8.432], [2.831, 8.843, 10.712], [2.117, 8.838, 8.249], [7.311, 4.863, 5.16], [4.976, 3.59, 5.108], [1.847, 2.175, 7.453], [2.095, 8.552, 6.65], [9.634, 7.596, 9.212], [7.304, 10.086, 13.195], [7.832, 0.932, 9.764], [9.296, 1.217, 5.991], [0.483, 7.654, 10.177], [2.907, 3.824, 9.563], [4.357, 10.012, 8.75], [9.771, 6.56, 7.975], [4.67, 0.182, 13.202], [6.4, 3.652, 7.942], [5.002, 7.804, 5.898], [8.697, 2.614, 5.415], [8.506, 7.025, 10.241], [8.28, 0.032, 5.441], [10.283, 0.226, 9.935], [6.249, 8.354, 9.739], [2.914, 6.238, 10.599], [8.985, 0.086, 8.968], [7.041, 2.157, 10.51], [3.709, 9.8, 15.551], [6.719, 10.214, 5.845], [3.318, 1.574, 5.587], [5.481, 2.404, 7.371], [0.755, 4.914, 10.871], [6.157, 0.725, 13.046], [8.514, 4.124, 5.972], [2.305, 0.702, 9.842], [6.064, 8.851, 5.221], [6.878, 4.603, 11.982], [6.961, 7.809, 14.778], [1.253, 4.799, 7.682], [2.908, 0.455, 14.808], [6.655, 2.61, 21.395], [9.17, 9.503, 19.14], [8.119, 2.607, 22.788], [0.266, 5.276, 13.842], [7.968, 0.683, 19.124], [1.401, 6.11, 21.398], [1.402, 9.614, 21.395], [1.404, 2.613, 21.405], [9.377, 9.623, 21.197], [4.166, 7.864, 23.154], [5.012, 0.927, 19.491], [3.874, 6.29, 14.694], [10.535, 0.909, 19.567], [6.972, 4.355, 23.217], [4.129, 9.624, 21.198], [4.088, 2.819, 19.074], [5.331, 5.858, 17.304], [4.164, 4.362, 23.164], [5.542, 7.858, 21.688], [8.124, 6.107, 22.786], [10.624, 7.908, 19.575], [1.727, 7.862, 23.207], [9.38, 2.611, 21.206], [5.536, 0.86, 21.687], [1.898, 6.268, 14.481], [5.416, 4.376, 19.521], [1.546, 7.31, 12.58], [10.786, 0.863, 21.69], [2.387, 10.011, 18.522], [1.284, 4.213, 17.725], [4.22, 9.459, 19.057], [6.977, 7.858, 23.213], [4.35, 6.158, 18.993], [6.5, 0.925, 17.77], [8.124, 9.612, 22.784], [1.117, 0.86, 17.798], [7.852, 2.626, 17.472], [8.087, 4.371, 19.319], [2.874, 6.11, 22.784], [6.651, 9.609, 21.398], [2.872, 2.611, 22.792], [9.412, 4.362, 23.161], [10.622, 4.232, 19.539], [1.72, 0.86, 23.216], [1.935, 4.567, 15.779], [2.932, 4.716, 18.795], [0.279, 5.986, 17.64], [1.102, 7.777, 15.403], [9.411, 0.859, 23.162], [8.171, 7.878, 18.962], [1.551, 0.753, 15.797], [6.767, 4.411, 17.687], [6.969, 0.86, 23.213], [5.276, 7.834, 19.682], [4.162, 0.863, 23.16], [1.723, 4.364, 23.219], [10.789, 7.863, 21.685], [9.18, 2.633, 19.093], [9.222, 6.14, 19.011], [10.788, 4.359, 21.693], [5.284, 2.66, 17.484], [9.379, 6.113, 21.201], [9.416, 7.864, 23.154], [4.131, 6.108, 21.201], [2.873, 9.615, 22.782], [4.129, 2.615, 21.206], [5.536, 4.356, 21.692], [2.449, 2.356, 18.116], [6.653, 6.106, 21.402], [8.064, 2.172, 15.312], [10.493, 2.604, 17.523], [9.431, 3.646, 15.286], [9.18, 8.197, 13.446], [7.975, 5.36, 12.901], [6.867, 7.828, 12.145], [2.017, 0.016, 13.481], [10.281, 9.753, 17.409], [0.714, 2.915, 14.176], [8.126, 5.828, 17.304], [9.604, 1.229, 14.377], [5.531, 9.652, 17.617], [3.444, 7.674, 17.991], [6.816, 4.158, 15.598], [4.702, 4.048, 14.724], [3.283, 2.062, 14.433], [3.346, 1.639, 12.087], [9.931, 6.206, 12.033], [8.618, 5.694, 15.136], [5.004, 7.981, 15.934], [7.423, 0.468, 16.146], [10.63, 9.775, 14.452], [1.296, 8.034, 17.634]]}, "notes_on_the_results": {"known_limit": "Where our DFT code holds a lanthanide's 4f shell in the core, it uses pslibrary's PAW files with an added f projector. That projector was set by agreement with VASP, so a repeat in VASP isn't wholly independent. "}, "run_times": ["melt and quench of 2 cells with the learned potential PET-MAD, 64 runs (164 atoms): 1,916 to 7,999 s each on 4 vCPUs (AMD EPYC, Intel Xeon).", "r²SCAN relaxation in VASP, 128 runs (164 atoms): 861 to 7,116 s each on 16 vCPUs (AMD EPYC, Intel Xeon).", "HSE06 single point in VASP, 4 runs (164 atoms): 1,146 to 2,007 s each on 16 vCPUs (AMD EPYC)."]}